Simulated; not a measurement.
{"formula": "HgCd3Cl8", "space_group": "R-3m", "property": "point defect", "of": {"defect": "Cl vacancy", "site": ["Cl", "18h", 0.1641, 0.8359, 0.5838]}, "method": {"name": "DD-RSH-CAM supercell at one k-point, with the atoms held where r²SCAN+rVV10 left them after a search in PBEsol, and corrected for its size", "program": "VASP 6.6.1, with our DFT code for the band gap and the permittivities, and pydefect 0.10.1 for the correction", "known_error": "Seven anion vacancies' levels were 0.2 eV from measured ones on average."}, "notes": ["Only the nearest neighbours are listed, so longer bonds may be left out.", "The remaining notes are on the crystal's structure and ground state.", "The gap of a halide in r²SCAN+rVV10 is typically 25 to 35% too narrow, by our tests."], "caution": "Some of these results are doubtful; see the notes after them.", "values": {"host_band_gap_eV": 5.42, "stable_charges": [1, -1], "transition_levels": [{"charges": "+1/-1", "above_valence_band_eV": 3.55, "below_conduction_band_eV": 1.87}]}, "structure": {"cell": {"a": 7.7, "c": 17.432}, "sites": [["Hg", "3a", 0, 0, 0], ["Cd", "9e", 0.5, 0, 0], ["Cl", "6c", 0, 0, 0.2511], ["Cl", "18h", 0.1641, 0.8359, 0.5838]], "relaxed_in": "r²SCAN+rVV10", "starting_structure": "a calculated one from the Alexandria database"}, "ground_state": {"method": "r²SCAN+rVV10", "program": "our DFT code", "energy_above_hull_meV_per_atom": 8, "magnetic_order": "none"}, "notes_on_the_results": {"notes": ["Charges from +1 to −1 were calculated, in a supercell of 48 atoms whose images lie 10.6 Å apart. There, at one mean-value k-point, away from Γ, VASP relaxed nine defect structures with PBEsol, and then, with r²SCAN+rVV10, the best at each charge that the defect held. A relaxation stops, often at its first step in the second functional, once it is predicted to gain under 4 meV more in the first or 8 meV in the second, and that gain is counted. One that runs out of steps may have up to 50 meV left. The size correction (after Kumagai and Oba) uses a static permittivity of 4.0 to 8.5 by axis. Of two sites it is on the one that is lowest at a charge of +1, by 0.05 eV in PBEsol. Its other charges were started only there, and on another site its levels may differ.", "VASP then ran DD-RSH-CAM on three of the defect's structures and on the perfect cell, with the atoms held. Those are the states that were stable in r²SCAN or might become so, and the hybrid hasn't tested any other charge. The valence-band top is the perfect cell's highest level, moved by r²SCAN's step from its k-point to the true top, and the gap of 5.4 eV is DD-RSH-CAM's by our DFT code. These values leave out spin–orbit coupling, which narrows the ground state's gap by 0.04 eV. DD-RSH-CAM's share of exact exchange falls from 100% at short range to 29% at long range, which is the inverse of the crystal's electronic permittivity, and is half way between at 0.4 Å.", "As the Fermi level rises through the gap, the defect's charge goes from +1 to −1. (+1/−1) lies 3.55 eV above the valence-band top and 1.87 eV below the conduction-band bottom. It takes more than one electron at once (negative U), and there the charge 0 lies 0.45 eV higher.", "Counting from the valence-band top, the study from r²SCAN+rVV10's energies, in HSE06's gap of 3.8 eV, has (+1/−1) at 2.28 eV. That puts (+1/−1) 1.50 eV below HSE06's conduction-band bottom.", "At a charge of +1, its 2 nearest Cd (at first 2.64 Å away) move about 0.35 Å outwards, and its nearest Hg (at first 2.68 Å away) moves about 0.3 Å outwards. At a charge of −1, one Hg atom nearby moves 2.0 Å towards the site, and then has 2 Cd at 3.00 Å and 5 Cl at 3.26 to 3.55 Å."]}, "run_times": {"this_property": ["Our DFT code, r²SCAN DFPT permittivity and Born charges with their ground state (12 atoms, 4×4×4 k-mesh, further k-points of its own for the field's response): 24 s on 16 vCPUs (Intel Xeon).", "Our DFT code, RPA@r²SCAN dielectric matrix at one q-point with its ground state (12 atoms, 4 k-points, 1,245 empty bands, 150 eV screening cutoff): 19 s on 16 vCPUs (AMD EPYC).", "Our DFT code, DD-RSH-CAM single point (12 atoms, 50 k-points): 88 s on 16 vCPUs (Intel Xeon).", "Our DFT code, DD-RSH-CAM's screened stand-in single point with band energies (12 atoms, 50 k-points, bands at 1 k-point): 78 s on 16 vCPUs (Intel Xeon).", "Our DFT code, r²SCAN single point, 2 runs (12 atoms): 9 s (50 k-points) and 17 s (5×5×5 k-mesh) on 4 vCPUs (Intel Xeon).", "Our DFT code, r²SCAN single point with band energies, 3 runs (12 atoms): from 5 s (50 k-points, bands at 4 k-points) to 10 s (50 k-points, bands at 49 k-points) on 4 vCPUs, summing to 23 s.", "Our DFT code, HSE06 single point with band energies (12 atoms, 50 k-points, bands at 1 k-point): 35 s on 16 vCPUs (AMD EPYC).", "Our DFT code, r²SCAN DFPT Γ-point phonons, permittivity and Born charges with their ground state (12 atoms, 4×4×4 k-mesh, further k-points of its own for the field's response): 29 s on 16 vCPUs (AMD EPYC).", "pydefect, finite-size charge corrections, 10 runs: 1 to 3 s each on 4 vCPUs (AMD EPYC), summing to 21 s.", "Its runs, timed or not, include those on the perfect crystal, and the semilocal search for the defect's structures."]}}